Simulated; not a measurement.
{"step": "MoOCl* → MoCl* + O*", "face": "Mo₃Si(110)", "about": "Part of a network of reactions for the thermal atomic layer deposition of Mo3Si on itself. The slab was cut from the crystal at rev-vdW-DF2's lattice (a = 4.891 Å), and is 6.7 Å thick, with its lowest 44% of atoms held and Si outermost. In rev-vdW-DF2 it had the lowest surface energy of 15 endings of 5 low-index faces that aren't polar, each in its smallest cell, at chemical potentials midway between those of the film's equilibria with its two neighbouring solids. In rev-vdW-DF2's tests of this slab with Cl, CO and an adatom, a finer k-mesh than the energies' moved an energy of adsorption by up to 0.008 eV (0.5%), a wider cell (where the site was the same) by 0.005 eV (0.3%), and more held layers by 0.05 eV (3.1%), where the percentages are of those energies' mean size.", "method": "Plane-wave PAW DFT in our DFT code. rev-vdW-DF2 made the structures and vibrations, from starts that learned potentials proposed, and r²SCAN+rVV10, optB88-vdW and RPBE are single points on those structures. optB88-vdW is close kin to rev-vdW-DF2, so their agreement shows little, and RPBE has no dispersion, so it binds large fragments too weakly. A star marks what is adsorbed. Each fragment is alone in its cell on a clean face, where a film that grows is crowded and rough. Energies are electronic, with no zero-point energy unless they say so. The slab is Mo48Si24, with its lowest 32 atoms held, in a cell of 1.35 nm² by 22.5 Å, with a dipole correction. Its k-mesh is 2×2 shifted for structures and 3×3 shifted for energies, which are extrapolated from a Gaussian smearing of 0.2 eV. Each energy had a search for lower electronic states. rev-vdW-DF2's also tested for a magnet, and the other methods have spin only where it found one. Wavenumbers are with the slab held still, so by the reduced mass the stretch of a bond to one of its atoms is too low, by up to about half where that atom is much the lighter. Reactants and products are each at their lowest found, and apart, from runs that aren't among those timed here. Atoms count as bonded within 1.22 times the sum of their covalent radii plus 0.1 Å, and hollows of different stacking aren't told apart.", "search": "The learned potential PET-MAD began 18 scans and 40 guesses with the bonds half made, and refined the lowest, which it also tried at 24 other places. Another learned potential climbed from 32 copies of the lowest tops. DFT tried 4 of the lowest paths, and a lower one may exist. Moves between sites and conformers are taken to be faster than the step. One calculator jumped between all these structures, which is the likely cause of any warning on its trajectory's energy.", "known_errors": ["Against 15 barriers of small molecules on Ru, Rh, Ir and NiAl, derived from measurements (three are those of functionals that match molecular beams, one of them RPBE), the mean absolute error was 0.41 eV (46% of the mean size) in rev-vdW-DF2, 0.50 (55%) in r²SCAN+rVV10, 0.35 (39%) in optB88-vdW and 0.16 (18%) in RPBE. On average rev-vdW-DF2 put the 7 from the gas 0.56 eV (77%) too low, the 5 splittings on the surface 0.29 eV (31%) too low and the 3 recombinations 0.28 eV (22%) too high. In rev-vdW-DF2, 29 differences between them of over 0.2 eV (0.87 on average) were 58% off, and 86% had the right sign. So rev-vdW-DF2 missed our pass mark (0.2 eV and 25%, with differences under 50% off and 85% right in sign). RPBE met it. Trends between faces are barely tested. No measured case had a halogen, a precursor or a large ligand, or was on Mo or a silicide.", "In all 26 whole reactions that were checked against tabulated enthalpies (of metal halides, carbonyls and RuO₄), all four methods put the way from the gaseous precursor to the film too far uphill, by a mean 1.6 to 1.9 eV a molecule (47% to 57% of the mean size). Their spread doesn't show this error, and how it's shared among the steps is unknown.", "A random 162 steps were searched again on PET-MAD alone, about three times as hard and from another seed. In rev-vdW-DF2 its top was over 0.1 eV lower (about 14% of a typical barrier) in 24, and that much higher in 11. Only 10 of the lower ones were converged saddles that lead to the products, and those were at most 0.5 eV lower.", "As a test of the program alone, VASP made r²SCAN+rVV10 single points on the same structures for 1099 steps of smaller fragments without spin. Its barriers differed from our DFT code's by a mean 0.004 eV (0.6% of their mean size), and by at most 0.03."], "outcome": "In DFT a rough band between a minimum of the reactants and one of the products showed no saddle above both, so the top is the highest minimum on it.", "top_above_the_reactants_eV": {"r²SCAN+rVV10": 0.95, "optB88-vdW": 0.85, "RPBE": 0.85}, "reaction_energy_eV": {"rev-vdW-DF2": 0.3, "r²SCAN+rVV10": 0.41, "optB88-vdW": 0.3, "RPBE": 0.29, "range": "0.12 eV, 37% of their mean size (0.11 eV without RPBE)", "signs": "agree"}, "rates": {"about": "By transition-state theory, at kT/h over the highest in free energy of the top and the two sides, with no tunnelling, diffusion or count of equivalent paths. Where two fragments meet, a constant is per site, and is to be multiplied by both coverages. The adsorbate's atoms vibrate harmonically on a rigid slab, with imaginary modes and those under 50 cm⁻¹ raised to that, which understates the entropy of what is loosely bound.", "°C": [200, 300, 400], "forward": {"rev-vdW-DF2_zero_point_change_to_the_top_eV": -0.01, "rev-vdW-DF2_prefactor_over_the_top_at_300_°C_per_s": "2.1e+13", "log10_rate_constant_per_s": {"rev-vdW-DF2": [4.1, 5.8, 7.0], "r²SCAN+rVV10": [3.1, 5.0, 6.3], "optB88-vdW": [4.3, 5.9, 7.1], "RPBE": [4.2, 5.9, 7.1], "range": [1.2, 0.9, 0.8], "range_without_RPBE": [1.2, 0.9, 0.8]}}, "backward": {"rev-vdW-DF2_zero_point_change_to_the_top_eV": 0.0, "rev-vdW-DF2_prefactor_over_the_top_at_300_°C_per_s": "1.4e+13", "log10_rate_constant_per_s": {"rev-vdW-DF2": [7.2, 8.3, 9.1], "r²SCAN+rVV10": [7.3, 8.4, 9.2], "optB88-vdW": [7.3, 8.4, 9.2], "RPBE": [7.1, 8.3, 9.1], "range": [0.2, 0.1, 0.1], "range_without_RPBE": [0.1, 0.1, 0.1]}}}, "in_rev-vdW-DF2": {"apart": {"MoOCl*": "Mo to 3 Mo and 2 Si; O to 1 Mo and 1 Si", "MoCl*": "Mo to 3 Mo and 3 Si", "O*": "O to 2 Mo and 1 Si"}, "along_the_path": {"before": {"eV_against_the_top_on_the_structures_mesh": -0.85, "parting_Mo1–O3_Å": 2.0, "bonded": "Mo to 3 Mo and 2 Si; O to 1 Mo and 1 Si"}, "top": {"eV_against_the_top_on_the_structures_mesh": 0.0, "parting_Mo1–O3_Å": 3.1, "bonded": "Mo to 3 Mo and 2 Si; O to 2 Mo and 1 Si"}, "after": {"eV_against_the_top_on_the_structures_mesh": 0.0, "parting_Mo1–O3_Å": 3.1, "bonded": "Mo to 3 Mo and 2 Si; O to 2 Mo and 1 Si"}}, "at_the_top": {"bonds_to_the_slab_Å": {"Mo1–Si(s)": [2.48, 2.53], "Mo1–Mo(s)": [2.58, 2.71, 2.95], "O3–Si(s)": [1.7], "O3–Mo(s)": [2.2, 2.23]}, "own_bonds_Å": {"Mo1–Cl2": 2.29}, "bader_charge_e": -1.3, "bader_charges_e": {"Mo1": 0.58, "Cl2": -0.53, "O3": -1.35}, "work_function_eV": {"clean": 4.7, "with_it": 5.18}, "d_band_centre_of_the_bonded_atoms_when_clean_eV": -0.34, "largest_move_of_a_slab_atom_Å": 0.18, "wavenumbers_cm-1": "25 44 95 150 176 231 328 375 585", "structure_Å": "Mo1 0.00 0.00 0.94; Cl2 -0.06 0.21 3.22; O3 -3.01 -0.77 0.93; Mo(s) -1.02 1.31 -1.49; Mo(s) 1.01 -0.10 -1.58; Mo(s) -1.53 -1.44 -0.56; Si(s) 1.01 2.09 0.08; Si(s) 0.94 -2.20 0.11; Mo(s) -4.48 -1.60 -0.53; Si(s) -3.09 0.70 0.07"}}, "run_times": ["a search for a fragment's poses with the learned potential PET-MAD (75 atoms): 342 s on 16 vCPUs (AMD EPYC).", "a search for a step's saddles with the learned potential PET-MAD (75 atoms): 1,199 s on 16 vCPUs (AMD EPYC).", "rev-vdW-DF2 search for a saddle and its ends in our DFT code, with the learned potential PET-MAD choosing the steps, 2 runs (75 atoms): 860 to 4,580 s each on 16 vCPUs (AMD EPYC).", "rev-vdW-DF2 relaxation of a slab in our DFT code (72 atoms): 31 s on 16 vCPUs (AMD EPYC).", "rev-vdW-DF2 single point on a slab in our DFT code, with a search for lower electronic states, 3 runs (72 to 75 atoms): 19 to 333 s each on 16 vCPUs (AMD EPYC).", "r²SCAN+rVV10 single point on a slab in our DFT code, with a search for lower electronic states, 2 runs (72 to 75 atoms): 95 to 146 s each on 16 vCPUs (AMD EPYC).", "optB88-vdW single point on a slab in our DFT code, with a search for lower electronic states, 2 runs (72 to 75 atoms): 30 to 61 s each on 16 vCPUs (AMD EPYC).", "RPBE single point on a slab in our DFT code, with a search for lower electronic states, 2 runs (72 to 75 atoms): 39 to 44 s each on 16 vCPUs (AMD EPYC).", "searches for saddles and their ends with a learned potential, and not DFT (75 atoms): 16 s on one shared H100.", "rev-vdW-DF2 force constants of an adsorbate by finite differences in our DFT code (75 atoms): 329 s on 16 vCPUs (AMD EPYC)."]}